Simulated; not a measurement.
{"formula": "CaSn(BO3)2", "space_group": "R-3", "property": "point defect", "of": {"defect": "N on O's site"}, "method": {"name": "r²SCAN supercell at one k-point, searched from several starting structures in PBEsol, corrected for its size, and set against HSE06's band edges", "program": "VASP 6.6.1, with our DFT code for the band edges and the permittivity, and pydefect 0.10.1 for the correction", "known_error": "Twenty-four acceptors' levels were 0.26 eV from measured ones on average, and mostly too deep; formation energies were 0.5 eV off for Schottky and Frenkel pairs, nearly all in halides, and a like calculation of neutral oxygen vacancies was 0.8 eV off."}, "notes": ["Charges from +3 to −1 were calculated, in a supercell of 80 atoms whose images lie 9.7 Å apart. There, at one mean-value k-point, away from Γ, VASP relaxed 16 defect structures with PBEsol, and then, with r²SCAN, the best at each charge that the defect held. A relaxation stops, often at its first step in the second functional, once it is predicted to gain under 4 meV more in the first or 8 meV in the second, and that gain is counted. One that runs out of steps may have up to 50 meV left. The size correction (after Kumagai and Oba) uses a static permittivity of 7.6 to 9.0 by axis.", "N₂ and O₂ are taken as no richer than at 1000 K and 1 bar, and all else is at 0 K.", "The remaining notes are on the crystal's structure and ground state.", "The gap in r²SCAN is typically 20 to 30% too narrow, by our tests."], "caution": "Some of these results are doubtful; see the notes after them.", "values": {"host_band_gap_eV": 5.88, "stable_charges": [2, 1, 0, -1], "transition_levels": [{"charges": "+2/+1", "above_valence_band_eV": 1.11, "below_conduction_band_eV": 4.77}, {"charges": "+1/0", "above_valence_band_eV": 1.53, "below_conduction_band_eV": 4.35}, {"charges": "0/-1", "above_valence_band_eV": 3.18, "below_conduction_band_eV": 2.7}], "formation_energy_with_fermi_level_at_valence_band_top_eV": {"+3": 0.48, "+2": 0.31, "+1": 1.42, "0": 2.94, "-1": 6.12}, "formation_energy_with_fermi_level_in_mid_gap_eV": 2.94, "growth_for_these_energies": {"favours_the_defect": "most", "chemical_potentials_from_elements_at_0_K_eV": {"N": -1.03, "O": -2.89}, "in_equilibrium_with": ["N₂ gas at 1000 K and 1 bar", "elemental Sn", "solid CaB₂O₄ from the Materials Project"]}, "unpaired_electrons": {"+2": 1, "+1": 0, "0": 1, "-1": 0}, "capture_of_a_carrier": {"charge_before": -1, "captures": "hole", "zero_phonon_line_eV": 3.18, "relaxation_energy_eV": 1.19, "mean_phonon_energy_meV": 87, "huang_rhys_factor": 13.7, "classical_barrier_to_nonradiative_capture_eV": 0.83, "emission_peak_if_radiative_eV": 1.99, "emission_width_at_300_K_eV": 0.79}}, "structure": {"cell": {"a": 4.868, "c": 16.104}, "sites": [["Ca", "3a", 0, 0, 0], ["Sn", "3b", 0, 0, 0.5], ["B", "6c", 0, 0, 0.2396], ["O", "18f", 0.0292, 0.7331, 0.2419]], "relaxed_in": "r²SCAN", "starting_structure": "a measured one from the Crystallography Open Database"}, "ground_state": {"method": "r²SCAN", "program": "our DFT code", "energy_above_hull_meV_per_atom": 0, "magnetic_order": "none"}, "notes_on_the_results": {"notes": ["Aligned by the mean electrostatic potential, HSE06's valence-band top lies 0.85 eV below r²SCAN's, and its conduction-band bottom 0.27 eV above r²SCAN's, whose gap is 4.75 eV with the supercell's settings. These values leave out spin–orbit coupling, which hardly changes the ground state's gap. Unless it is said below, a deep level stays put while those edges move, so its depth changes by that edge's shift.", "At a charge of −1, it has 1 B at 1.39 Å and 1 Sn at 1.99 Å, where O had 1 B at 1.38 Å and 1 Sn at 2.06 Å. At a charge of 0, with one unpaired electron and 78% of the atoms' spin on one N, it has 1 B at 1.44 Å and 1 Sn at 2.10 Å, where O had 1 B at 1.38 Å and 1 Sn at 2.06 Å. At a charge of +1, it has 1 B at 1.46 Å, 1 O at 1.51 Å and 1 Sn at 2.14 Å, where O had 1 B at 1.38 Å and 1 Sn at 2.06 Å, and lies 0.7 Å off the site, and one O atom has moved 0.9 Å towards the defect's site. At a charge of +2, with one unpaired electron and 61% of the atoms' spin on one N, it has 1 O at 1.37 Å, 1 B at 1.52 Å and 1 Sn at 2.24 Å, where O had 1 B at 1.38 Å and 1 Sn at 2.06 Å, and lies 0.9 Å off the site, and one O atom has moved 0.8 Å towards the defect's site.", "At a charge of +3 it or the atoms near it can rearrange, but the best such structure that was found misses being stable by 0.18 eV where it comes nearest: it has 1 O at 1.35 Å and 1 B at 1.61 Å, where O had 1 B at 1.38 Å and 1 Sn at 2.06 Å (of which 1 Sn is now 2.35 Å away), and lies 1.4 Å off the site, and one B atom has moved 0.9 Å away from the defect's site.", "At a charge of −1 the defect can capture a hole from the valence-band top, which frees 3.18 eV. The atoms then move, by 2.2 amu^½ Å in mass-weighted distance, and give 1.19 eV to phonons, so the emission peaks at 1.99 eV. Of that relaxation, 0.43 eV is the correction for the cell's size, mostly for the ions' polarisation beyond it. The motion and its forces are only those within the cell. By the forces that set off that motion, the phonons' mean energy is 87 meV, and so the Huang–Rhys factor is 14. That makes the band 0.76 eV wide at half its height in the cold, and 0.79 eV at 300 K. The two states' parabolas cross 0.83 eV up, which is the classical barrier to capture without light. Any error in HSE06's gap passes into these energies. Stiff modes rule the phonons' mean energy, so the Huang–Rhys factor is a lower bound. The hole is taken from its band's edge, though by this method it first traps itself in this crystal, by 0.75 eV, which would lower the zero-phonon line by as much. In our tests in GaN, this method's emission peaks were 0.15 to 0.9 eV too low.", "The size correction reaches 2.1 eV, so the energy at a charge of +3 is less sure. Only the nearest neighbours are listed, so longer bonds may be left out. HSE06 often makes so wide a gap too narrow, by a few tenths of an eV or, in the widest, by over 2 eV, so levels may lie further from one edge or both than is given, and one just inside the true gap may be missed. The edges' error also passes into the formation energies of charged states, and of those with a shallow or localised carrier."]}, "run_times": {"this_property": ["Our DFT code, r²SCAN single point (10 atoms, 98 k-points): 6 s on 4 vCPUs (AMD EPYC).", "Our DFT code, HSE06 single point (10 atoms, 4×4×4 k-mesh): 11 s on 16 vCPUs (AMD EPYC).", "Our DFT code, r²SCAN single point with band energies (10 atoms, 196 k-points, bands at 4 k-points): 8 s on 4 vCPUs (AMD EPYC).", "Our DFT code, r²SCAN DFPT Γ-point phonons, permittivity and Born charges with their ground state (10 atoms, 98 k-points, further k-points of its own for the field's response): 12 s on 16 vCPUs (AMD EPYC).", "pydefect, finite-size charge corrections, 19 runs: 2 to 3 s each on 4 vCPUs (Intel Xeon), summing to 47 s.", "Its runs, timed or not, include those on the perfect crystal, and any on an element, but not those behind its hull of competing phases."]}}